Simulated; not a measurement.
{"formula": "ThPtIn", "space_group": "P-62m", "property": "phonon-limited electrical resistivity", "method": {"name": "Harmonic phonons and their coupling to the electrons by linear response in PBEsol, with spin–orbit coupling, and then the Boltzmann equation, whose result our own script scales to the converged plasma energy", "program": "dft", "known_error": "In our tests on 16 heavy metals it gave 0.6 to 1.3 times the measured resistivities, and typically 0.85 times."}, "notes": ["The mesh of phonons stands for a supercell 12 Å wide. The electrons' smearing of 0.4 eV, with which the phonons were calculated, can hide a weak charge-density wave. For the sums over the Fermi surface, the phonons and their coupling were interpolated onto a much denser mesh.", "The resistivity that is given without an axis is the inverse of the conductivity's mean over directions, the mean free path is a mean too, and the plasma energy a root mean square.", "In our tests on 19 superconductors, which were without spin–orbit coupling, λ in PBEsol missed the value inferred from experiment by a factor of 1.4 on average.", "It's in PBEsol since we don't run r²SCAN's linear response with spin–orbit coupling."], "caution": "Some of these results are doubtful; see the notes after them.", "values": {"resistivity_300K_microohm_cm": 51, "resistivity_by_axis_300K_microohm_cm": {"a": 69, "c": 33}, "resistivity_rise_300K_percent_per_K": 0.34, "resistivity_77K_microohm_cm": 11, "resistivity_of_8nm_wire_along_best_of_three_axes_300K_microohm_cm": 49, "current_weighted_mean_free_path_300K_nm": 7.3, "drude_lifetime_300K_fs": 14, "electronic_thermal_conductivity_by_wiedemann_franz_300K_W_per_m_K": 15, "plasma_energy_eV": 2.6, "plasma_energy_by_axis_eV": {"a": 2.1, "c": 3.5}, "root_mean_square_fermi_speed_1e6_m_per_s": 0.35, "states_of_both_spins_at_fermi_level_per_eV_per_atom": 0.51, "electron_phonon_coupling_lambda": 0.38, "transport_electron_phonon_coupling": 0.4, "phonon_energy_below_which_half_of_the_transport_coupling_lies_meV": 9.3, "phonon_energy_below_which_half_of_the_resistivity_at_77K_lies_meV": 9.0}, "structure": {"cell": {"a": 7.6, "c": 4.192}, "sites": [["Th", "3f", 0.413, 0, 0], ["Pt", "1a", 0, 0, 0], ["Pt", "2d", "1/3", "2/3", 0.5], ["In", "3g", 0.7528, 0, 0.5]], "relaxed_in": "r²SCAN", "starting_structure": "a calculated one from the Open Quantum Materials Database"}, "ground_state": {"method": "r²SCAN", "program": "dft", "energy_above_hull_meV_per_atom": 0, "magnetic_order": "none"}, "notes_on_the_results": {"notes": ["The values aren't for the structure given, but for the one to which it relaxes again in PBEsol without spin–orbit coupling, where its volume is 2.9% smaller.", "The density of states is averaged over much less than 0.1 eV, and a mean over that range differs from it.", "In μΩ cm, the resistivity is 1207 times the transport coupling, λ_tr, over the square of the plasma energy in eV, times 0.99 for how fully 300 K excites the phonons, and times 0.74 for the rest: the current favours the states that scatter least, and the bands change within kT of the Fermi level. The rise with temperature and the value at 77 K are by Ziman's formula, which at 77 K lay 10 to 80% above the full Boltzmann equation in our tests.", "The wire is a square one along c, the best of three directions at right angles, whose walls scatter every electron diffusely. Wires in other directions may differ: in our two tests on cubic metals, they gave up to 7% more in NiAl, and about twice as much in ReO₃.", "The mean free path isn't scaled to the converged plasma energy, and its convergence with the mesh for the Fermi surface wasn't checked. With an eighth of the points on the mesh for the Fermi surface, the resistivity comes out within 1%, and the wire's differs by under 1%. The density of states on the mesh for the Fermi surface is 8% above the converged one, so λ is probably about as much too high. The figure that is given for the states at the Fermi level is the converged one, and not the mesh's. There were 2 runs, in which the phonons' mesh, the k-points and the Fermi surface's mesh stood for supercells of the following widths. At 12, 37 and 100 Å, the Fermi surface wasn't well resolved, and λ was 0.37. The run at 12, 37 and 150 Å gave this result. The phonons' own mesh wasn't refined. At q = (0, 0, 0.5) and q = (0.5, 0, 0.5) in the reciprocal axes of the cell that is given, where a distortion would double the primitive cell, the phonons are merely interpolated, so an instability there could be missed."]}, "run_times": {"this_property": ["PBEsol single point, 2 runs (9 atoms): 8 s (54 k-points) and 15 s (588 k-points) on 4 vCPUs (AMD EPYC).", "PBEsol relaxation (9 atoms, 225 k-points, 5 steps): 22 s on 4 vCPUs (AMD EPYC).", "PBEsol+SOC DFPT electron–phonon coupling with its ground state, Boltzmann resistivity and Eliashberg equations, 2 runs (9 atoms, 324 k-points, 12-point q-mesh): 51 min (6,144-point fine k- and q-mesh) and 75 min (20,736-point fine k- and q-mesh) on 60 vCPUs (Intel Xeon).", "Together these used 126 vCPU-hours."]}}